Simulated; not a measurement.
{"formula": "Cs3Rb2NpO6", "space_group": "C2/m", "property": "refractive index and optical absorption", "method": {"name": "r²SCAN by independent particles, moved to HSE06's gap, without excitons, local fields, phonons or spin–orbit coupling", "program": "our DFT code", "known_error": "In our tests on 54 crystals with direct gaps over 1.2 eV, it missed the refractive index measured below the gap by 3% on average, while Abbe numbers were about a quarter too high, and absorption near the edge was often only half the measured."}, "notes": ["The onsets share the error of HSE06's gap. In our three tests on gaps that end in an empty f level, HSE06 without spin–orbit coupling lay 0 to 1.1 eV above the measured optical gap.", "Coordinates of k are in the reciprocal axes of the conventional cell.", "The remaining notes are on the crystal's structure and ground state.", "Where empty 5f levels set the gap, that in r²SCAN can be far narrower than a hybrid functional's, and we haven't tested it against measurement.", "With spin–orbit coupling a gap in r²SCAN is usually too narrow, so it needn't be nearer the real one than the gap without."], "caution": "Some of these results are doubtful; see the notes after them.", "structure": {"cell": {"a": 6.87, "b": 11.848, "c": 6.893, "beta": 108.77}, "sites": [["Cs", "2a", 0, 0, 0], ["Cs", "4g", 0, 0.3294, 0], ["Rb", "4h", 0, 0.1662, 0.5], ["Np", "2d", 0, 0.5, 0.5], ["O", "4i", 0.3215, 0, 0.6875], ["O", "8j", 0.1808, 0.3794, 0.6788]], "relaxed_in": "r²SCAN", "starting_structure": "a calculated one from the Alexandria database"}, "values": {"refractive_index_at_long_wavelengths": 1.84, "electronic_permittivity": 3.37, "refractive_index_at_589_nm": 1.88, "refractive_index_at_589_nm_by_polarisation": {"along a": 1.87, "along b": 1.87, "perpendicular to the ab plane": 1.9}, "birefringence_at_long_wavelengths": 0.029, "birefringence_at_589_nm": 0.034, "abbe_number": 26, "onset_of_direct_absorption_at_1_per_μm_eV": 4.25, "onset_above_band_gap_eV": 1.0, "onset_of_direct_absorption_at_10_per_μm_eV": 4.42, "direct_absorption_at_589_nm_per_μm": 0, "efficiency_of_an_ideal_solar_cell_0.5_μm_thick_by_direct_absorption_percent": 0.1}, "ground_state": {"method": "r²SCAN", "program": "our DFT code", "energy_above_hull_meV_per_atom": 0, "magnetic_order": "none"}, "repeats": [{"of": "an absorption spectrum", "report": ["Optical spectrum by independent particles, in VASP with r²SCAN, on the structure that r²SCAN relaxed in our DFT code, without excitons, local fields, phonons or spin–orbit coupling. It takes from our DFT code what the highest bands add to ε₁. VASP's own direct gap at our DFT code's k-point is 1.57 eV, against 1.55 in our DFT code. VASP's spectrum is moved to the first run's gaps in HSE06, which weren't repeated here.", "It gives: Kane energy of the transition across the least direct gap, 0.00 eV; photon energy at which absorption reaches 1 per μm, 4.26 eV; height of the onset of absorption above the band gap, 1.02 eV; absorption coefficient at 589 nm, 0.00 per μm; spread of the onset of absorption between polarisations, 0.04 eV; refractive index at 589 nm, 1.88; birefringence at 589 nm, 0.033; electronic permittivity by independent particles, 3.38; Abbe number, 25.4; long-wave birefringence by independent particles, 0.029; limiting solar efficiency of a film 500 nm thick, 0.1%."]}], "notes_on_the_results": {"notes": ["Every transition is moved up by 1.71 eV, which makes the least direct gap 3.26 eV, as in HSE06. That is also its band gap, to within 0.02 eV.", "The transition across r²SCAN's least direct gap, at the zone-boundary point k = (0.5, 0.5, −0.5), is forbidden or nearly so: its Kane energy 2|p|²/m is under 0.01 eV. No transition at that point up to 3.0 eV higher has a mean Kane energy of 1 eV.", "Direct absorption that is under 1 per μm, but can still matter in a thick piece, begins at the least direct gap of 3.26 eV.", "The polarisations' onsets lie close together: their spread, from where one reaches 1 per μm to where all do, is 0.05 eV.", "Up to 10 eV, the mean ε₂, smoothed by 0.1 eV, has peaks of 4.9 at 4.7 eV, 1.2 at 6.1 eV, 4.3 at 7.2 eV and 4.8 at 8.3 eV.", "The shift exceeds the gap that it corrects, so the strength of the absorption near the edge is uncertain. With an empty 5f shell, the real absorption can begin far under HSE06's gap. UO₃'s begins about 1 eV under it (Wei et al., Chem. Sci. 16, 6744, 2025), and uranyl salts absorb from 2.5 eV (Skrodzki et al., Sci. Rep. 8, 11629, 2018), though our HSE06 gives UO₂F₂ a gap of 5.0 eV. If p, d or f levels of Np form a band edge, spin–orbit coupling mixes them, which can brighten a weak or forbidden transition, though not one that parity forbids. r²SCAN misplaces the f levels of Np, so the transitions from or to them are unreliable.", "Spin–orbit coupling, which is left out, narrows the least direct gap by 0.36 eV, and may move the onsets by as much. A solar cell's efficiency could be far from this one."]}, "run_times": {"this_property": ["Our DFT code, HSE06 single point with band energies (12 atoms, 36 k-points, bands at 3 k-points): 2.3 min on 16 vCPUs (Intel Xeon).", "Our DFT code, r²SCAN single point with independent-particle optics, 2 runs (12 atoms, 4×4×4 k-mesh): 17 s (1 k-point for the optics, 33 empty bands) and 8.1 min (63 empty bands, k·p interpolation between the k-points) on 4 vCPUs (Intel Xeon).", "Together these used 70 vCPU-minutes."]}}